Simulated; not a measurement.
{"formula": "Ti4CoBi2", "space_group": "I4/mcm", "property": "surface energy and work function", "of": {"face": "(1 0 0)", "termination": "Ti, with Bi at 0.54 Å beneath it as cut"}, "method": {"name": "r²SCAN on a slab", "program": "dft"}, "notes": ["The cut breaks 31.2 Ti–Bi (2.93 to 3.07 Å) and 7.8 Ti–Ti (3.38 to 3.39 Å) bonds per nm², for the two new faces together.", "The slab is bare and stoichiometric. A learned potential (PET-OMat) chose its cut and starting positions, from which r²SCAN relaxed it.", "The values leave out spin–orbit coupling."], "caution": "Some of these results are doubtful; see the notes after them.", "structure": {"cell": {"a": 10.568, "c": 4.858}, "sites": [["Ti", "16k", 0.0809, 0.1926, 0], ["Co", "4a", 0, 0, 0.25], ["Bi", "8h", 0.1411, 0.6411, 0]], "relaxed_in": "r²SCAN", "starting_structure": "a calculated one from the Materials Project", "slab": {"atoms": 56, "thickness_A": 10.6, "surface_cell": {"a": 4.86, "b": 21.14, "gamma": 90.0}}}, "values": {"surface_energy_J_per_m2": null, "work_function_eV": null}, "ground_state": {"method": "r²SCAN", "program": "dft", "energy_above_hull_meV_per_atom": 0, "magnetic_order": "antiferromagnetic", "kind_of_order_is_decided_in_this_method": false}, "notes_on_the_results": {"notes": ["The slab, or the cell that it's set against, may not have kept the crystal's state of spins and orbitals. So its figures are unreliable, and none is given as a value.", "The remaining notes are on the crystal's structure and ground state.", "The magnetic order is undecided, since the lowest states are too close to rank with confidence. DFT often gives a metal weak moments that the real one lacks, so this one's may not be real.", "In its magnetic order, a distortion shifts atoms by up to 0.01 Å, which is averaged out in the structure that is given."], "on_the_method": {"known_error": "None applies, since it gives no value."}}, "run_times": {"this_property": ["The learned potential PET-OMat, first guess at the structure, which DFT may not use (28 atoms): 8 s on 4 vCPUs (AMD EPYC).", "The learned potential PET-OMat, screening and relaxations of candidate slabs, 3 runs (at most 96 atoms): from 71 s (1 face) to 2.5 min (5 faces) on 16 vCPUs (AMD EPYC), summing to 5.6 min.", "r²SCAN relaxation in a fixed cell, 4 runs (spin-polarised, cell with vacuum): from 3.6 min (28 atoms, 64 k-points, 5 steps) to 27 min (84 atoms, 15 k-points, 12 steps) on 16 vCPUs, summing to 48 min.", "r²SCAN single point (28 atoms, 84 k-points, spin-polarised, cell with vacuum): 13 min on 4 vCPUs (Intel Xeon 6975P-C).", "r²SCAN single point, 2 runs (28 atoms, spin-polarised): 7 s (420 k-points) and 9 s (84 k-points, cell with vacuum) on one H100 GPU.", "r²SCAN single point, 4 runs (spin-polarised): from 3.9 min (28 atoms, 420 k-points) to 7.4 min (56 atoms, 36 k-points, cell with vacuum) on 16 vCPUs (Intel Xeon), summing to 23 min.", "Together these used 21 vCPU-hours and 16 s of an H100.", "These runs were for 4 cuts of its faces together."]}}